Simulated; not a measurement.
{"formula": "CaPdAsO6", "space_group": "P312", "property": "plasma frequency and Fermi velocity", "method": {"name": "r²SCAN", "program": "The DFT code and BoltzTraP2 26.3.1", "known_error": "In our tests on 28 metals, its plasma frequencies missed the measured ones by 13% in the median and were mostly too high, most of all in the magnets Fe and FeSn, at 1.7 and 2.6 times the measured."}, "notes": ["BoltzTraP2 interpolated the bands from 586 irreducible k-points. The sums over the Fermi surface are at 300 K, without spin–orbit coupling. The plasma frequency is Drude's, unscreened. All electrons are taken to have one mean free path λ, which isn't calculated. Correlations that make electrons heavier are left out.", "These are the figures of the magnetic order that is given, and can change much with that order.", "The remaining notes are on the crystal's structure and ground state.", "Without a U, r²SCAN can turn an insulating oxide or halide with moments into a metal.", "r²SCAN can give a metal moments that are too large, or that the real one lacks, and can choose the wrong order."], "caution": "The crystal's structure or ground state is in some doubt; see the notes after the results.", "structure": {"cell": {"a": 5.007, "c": 5.028}, "sites": [["Ca", "1a", 0, 0, 0], ["Pd", "1d", "1/3", "2/3", 0.5], ["As", "1f", "2/3", "1/3", 0.5], ["O", "6l", 0.3777, 0.0207, 0.7065]], "relaxed_in": "r²SCAN", "starting_structure": "a calculated one from the Alexandria database"}, "values": {"plasma_frequency_eV": 0.98, "rms_fermi_velocity_1e5_m_per_s": 0.92, "resistivity_times_mean_free_path_1e-16_ohm_m2": 51.4, "lowest_plasma_frequency_eV": 0.94, "highest_plasma_frequency_eV": 1.03, "resistivity_times_mean_free_path_along_best_axis_1e-16_ohm_m2": 47.8, "resistivity_times_mean_free_path_along_worst_axis_1e-16_ohm_m2": 53.5, "spin_polarisation_of_current_percent": -100}, "ground_state": {"method": "r²SCAN", "program": "dft", "energy_above_hull_meV_per_atom": 93, "magnetic_order": "ferromagnetic"}, "notes_on_the_results": {"notes": ["The plasma frequency is 0.94 eV in the ab plane and 1.03 along c, with a root mean square of 0.98.", "The resistivity times λ is 53.5 × 10⁻¹⁶ Ω m² in the ab plane and 47.8 along c, with a harmonic mean of 51.4.", "The mean plasma frequency is 0.01 eV for the majority spin and 0.98 eV for the minority spin, which add in squares. In these sums the two spins have 0.00 and 0.52 states per eV and atom. With one relaxation time, the current's spin polarisation is 100%, in favour of the minority spin.", "The remaining notes are on the crystal's structure and ground state.", "The Pd ions lie on a symmetry axis and, by a rough count from the net moment, may have their d level partly filled. Uniform strains that split it led to no clearly lower state, but no run started from a Jahn–Teller distortion that alternates from ion to ion. So r²SCAN could have missed a gap that needs such a distortion, or an order of the orbitals or charges."]}, "run_times": {"this_property": ["r²SCAN single point with band energies, 5 runs (9 atoms, 10×10×10 k-mesh, spin-polarised): from 18 s (bands at 88 k-points) to 34 s (bands at 586 k-points) on 16 vCPUs (AMD EPYC), summing to 2.2 min.", "BoltzTraP2, band interpolation and Boltzmann transport, 3 runs (9 atoms, 5 bands): from 4 s (88 irreducible k-points) to 6 s (586 irreducible k-points) on 4 vCPUs (AMD EPYC), summing to 14 s.", "Together these used 37 vCPU-minutes."]}}